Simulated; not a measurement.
{"formula": "Mn2RhPt5", "space_group": "Pbam", "property": "electric field gradients and quadrupole couplings", "method": {"name": "r²SCAN", "program": "dft", "known_error": "These runs use the DFT code's usual PAW data, as the ground state did."}, "notes": ["The gradients are for atoms at rest. Vzz is the tensor's principal value of largest size. A coupling is the size of eQVzz/h, for the isotope's tabulated quadrupole moment Q (Stone, IAEA, INDC(NDS)-0833, 2021). A site's number counts its element's sites in the structure's order.", "Spin–orbit coupling is left out, which can move the gradients at and beside Pt. In our tests it moved some heavy elements' by next to nothing, and Bi's in Bi₂Se₃ by over half.", "The gradients are those of the magnetic state, whose order, uneven filling of the orbitals or slight distortion can give a site a gradient or an asymmetry that the structure's symmetry forbids. Where it makes a site's atoms differ, the largest is given. An NQR line leaves out the hyperfine field of that order, which would split it.", "The remaining notes are on the crystal's structure and ground state.", "A non-collinear magnetic order, of which none was calculated, may be lower.", "r²SCAN can give a metal moments that are too large, or that the real one lacks, and can choose the wrong order."], "caution": "Some of these results are doubtful; see the notes after them.", "values": {"sites": {"Mn": {"Vzz_1e21_V_per_m2": 0.07, "asymmetry": 0.64, "isotope": "55Mn", "quadrupole_coupling_size_MHz": 0.551, "highest_NQR_line_MHz": 0.155}, "Rh": {"Vzz_1e21_V_per_m2": null}, "Pt1": {"Vzz_1e21_V_per_m2": -2.38, "asymmetry": 0.65, "Vzz_axis": "at 47° to its shortest bond (to Pt)"}, "Pt2": {"Vzz_1e21_V_per_m2": -2.2, "asymmetry": 0.41, "Vzz_axis": "along c"}, "Pt3": {"Vzz_1e21_V_per_m2": -2.44, "asymmetry": 0.16, "Vzz_axis": "at 65° to its shortest bond (to Rh)"}}}, "structure": {"cell": {"a": 5.506, "b": 11.014, "c": 3.888}, "sites": [["Mn", "4g", 0.2484, 0.1246, 0], ["Rh", "2b", 0, 0, 0.5], ["Pt", "2d", 0, 0.5, 0.5], ["Pt", "4g", 0.2485, 0.8771, 0], ["Pt", "4h", 0, 0.7516, 0.5]], "relaxed_in": "r²SCAN", "starting_structure": "a calculated one from the Alexandria database"}, "ground_state": {"method": "r²SCAN", "program": "dft", "energy_above_hull_meV_per_atom": 10, "magnetic_order": "ferromagnetic", "kind_of_order_is_decided_in_this_method": false}, "notes_on_the_results": {"notes": ["In 10²¹ V/m², Vzz comes out as +0.36 (asymmetry 0.22) at Rh. That isn't given as a value, since it changes much with the k-points.", "At Pt1, a coarser mesh of k-points changes the gradient by 6%.", "At Pt2, a coarser mesh of k-points changes the gradient by 11%.", "At Pt3, a coarser mesh of k-points changes the gradient by 7%.", "By Löwdin's projections in the DFT code, Pt1's d orbitals hold 8.98 electrons, and dxy + dx²−y² − (dxz + dyz)/2 − dz² is +0.07, with z along the axis of Vzz; Pt2's d orbitals hold 8.98 electrons, and dxy + dx²−y² − (dxz + dyz)/2 − dz² is +0.09, with z along the axis of Vzz; Pt3's d orbitals hold 9.00 electrons, and dxy + dx²−y² − (dxz + dyz)/2 − dz² is +0.08, with z along the axis of Vzz. These counts move charge from anions to cations, so they compare only between sites with like neighbours, and to about 0.03 electron. A positive imbalance makes Vzz more positive, but uneven p orbitals, which aren't counted, often outweigh it.", "The gradient at Pt1, Pt2 and Pt3 is what is left of large parts that cancel.", "At Mn, a coarser mesh of k-points may change the gradient by up to a quarter, or by 0.04 × 10²¹ V/m² where it is small.", "We haven't compared a gradient at Pt1, Pt2 and Pt3 with measurement, so the known error doesn't cover it.", "The remaining notes are on the crystal's structure and ground state.", "The magnetic order is undecided, since the lowest states are too close to rank with confidence."]}, "run_times": {"this_property": ["r²SCAN single point with electric field gradients (16 atoms, 800 k-points, spin-polarised): 3.7 min on 16 vCPUs (Intel Xeon).", "r²SCAN single point with electric field gradients on a coarser k-mesh as a check (16 atoms, 378 k-points, spin-polarised): 2.1 min on 16 vCPUs (Intel Xeon).", "r²SCAN single point (16 atoms, 432 k-points, spin-polarised): 74 s on 16 vCPUs (AMD EPYC).", "Together these used 1.9 vCPU-hours."]}}